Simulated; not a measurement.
{"formula": "K2PtAs2", "space_group": "Cmcm", "property": "infrared spectrum", "method": {"name": "r²SCAN+rVV10, from the harmonic vibrations at Γ and the Born charges, with the response to a field in r²SCAN", "program": "dft", "known_error": "In our tests of r²SCAN on 200 measured infrared and Raman lines of 41 crystals, half of the frequencies were within 1.6% and nine in ten within 7%, soft ones worst, but no intensity was compared with a measurement."}, "notes": ["By symmetry, the optical modes are 4Ag + 4B1g + B2g + 3B3g, seen in Raman spectra alone; 4B1u + 5B2u + 4B3u, seen in infrared spectra alone; and 2Au, seen in neither.", "Only a few kinds of bond are examined in naming a mode's motion, so it may also stretch others.", "The lines are at their harmonic, transverse frequencies. Stability away from Γ wasn't calculated. Intensities are areas, averaged over directions and for a mole of the formula as it's written. A relative one has the largest as 100, and is null where symmetry forbids the line. Brackets give the direction of the field that is absorbed. Only the main shares of the kinetic energy are given.", "The values leave out spin–orbit coupling."], "caution": "Some of these results are doubtful; see the notes after them.", "structure": {"cell": {"a": 6.339, "b": 14.304, "c": 6.02}, "sites": [["K", "4c", 0, 0.203, 0.25], ["K", "4c", 0, 0.5806, 0.25], ["Pt", "4a", 0, 0, 0], ["As", "8g", 0.1913, 0.888, 0.25]], "relaxed_in": "r²SCAN+rVV10", "starting_structure": "a calculated one from the Materials Project"}, "values": {"infrared_active_lines": 13, "strongest_line_cm-1": null}, "ground_state": {"method": "r²SCAN+rVV10", "program": "dft", "energy_above_hull_meV_per_atom": 8, "magnetic_order": "none"}, "notes_on_the_results": {"notes": ["In r²SCAN+rVV10 the gap is only 0.29 eV, under the 0.3 eV that we ask of an infrared spectrum. So the spectrum's numbers are only as calculated, and none but the number of lines counts as a value.", "The Born charges, as means over directions and each element's atoms, are 1.24 for K, 0.02 for Pt and −1.25 for As. A line's dipole needn't follow from the mean Born charges, since their principal values run from 0.79 to 1.70 for K, from −1.02 to 0.83 for Pt and from −2.61 to −0.17 for As.", "The remaining notes are on the crystal's structure and ground state.", "In r²SCAN+rVV10, a gap as narrow as this crystal's is often half the real one, or less."]}, "run_times": {"this_property": ["r²SCAN+rVV10 finite-difference Γ-point phonons with their ground state (10 atoms, 144 k-points): 43 s on 16 vCPUs (AMD EPYC).", "r²SCAN DFPT permittivity and Born charges with their ground state (10 atoms, 144 k-points, further k-points of its own for the field's response): 1.9 min on 16 vCPUs (AMD EPYC).", "Together these used 41 vCPU-minutes."]}}